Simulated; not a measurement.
{"formula": "Al2GeSe", "space_group": "I-42d", "property": "lattice thermal conductivity", "of": {"temperature_K": 300}, "method": {"name": "the phonons' Boltzmann equation with three-phonon, four-phonon and isotope scattering, and wave-like tunnelling between branches, on forces from r²SCAN", "program": "The DFT code, phono3py 4.13 and FourPhonon 1.3, with our own scripts for the force constants", "known_error": "In our test of r²SCAN near 300 K on 44 crystals that are bonded in three dimensions, it lay typically 13% above single crystals' measured values and 50% above polycrystals', and one in ten was off by a factor of 2."}, "notes": ["The crystal is taken as perfectly ordered, and any mixing of its elements on one kind of site, as in a solid solution, would usually lower the conductivity, and greatly if their masses differ widely.", "The conductivity is a mean over directions, for the perfect lattice as it is at 0 K, whether or not that survives to this temperature.", "The force constants were fitted to the forces in 140 randomly displaced supercells, with Born charges found by perturbation theory with r²SCAN.", "The strongest bonds set the cubic forces' share, which says little of a loosely held atom.", "The carriers' medians are weighted by the heat that each mode carries, and that of the free path needn't be the product of the other two. These medians follow whichever modes still carry the heat, so more scattering can raise them.", "Branches are counted from the lowest at each wavevector.", "The phonons' mesh has 1,210 wavevectors, and a listed mode's share of the heat is that of all its equivalent wavevectors together. The modes nearest Γ also stand for the longer waves that the mesh misses, so their shares, and those of the lowest frequencies, depend on the mesh.", "Tunnelling between branches is in the conductivity, and is left out of the shares of the heat and of the medians. Tunnelling isn't calculated again for any figure in grains, with one isotope or without four-phonon scattering.", "The grains' walls are taken to scatter every phonon.", "Wavevectors q are in the reciprocal axes of the conventional cell.", "The remaining notes are on the crystal's structure and ground state.", "The gap in r²SCAN is typically 20 to 30% too narrow, by our tests."], "values": {"conductivity_W_per_m_K": 23, "conductivity_by_axis_W_per_m_K": {"a": 23, "b": 23, "c": 22}, "isotopically_pure_conductivity_W_per_m_K": 24, "conductivity_in_100_nm_grains_W_per_m_K": 9.0, "lattice_thermal_diffusivity_mm2_per_s": 14, "isochoric_heat_capacity_MJ_per_m3_K": 1.57, "heat_carriers": {"median_free_path_nm": 230, "median_speed_km_per_s": 2.9, "median_lifetime_ps": 78, "percent_of_heat_capacity_that_carries_half_the_heat": 0.99}, "frequency_below_which_heat_is_carried_cm-1": {"50%": 49, "90%": 115}, "percent_of_heat_by_frequency_cm-1": {"0 to 20": 8, "20 to 40": 28, "40 to 60": 24, "60 to 80": 11, "80 to 100": 8, "100 to 120": 13, "120 to 140": 5, "over 140": 3}, "percent_of_heat_by_branch": {"1": 28, "2": 25, "3": 22, "4": 2, "5": 3, "6": 5, "7 to 24": 15}, "modes_that_carry_the_most_heat": [{"branch": 3, "at": "q = (1/11, 0, 0)", "equivalent_wavevectors": 4, "frequency_cm-1": 27, "speed_km_per_s": 5.0, "lifetime_ps": 410, "percent_of_heat": 5.9}, {"branch": 2, "at": "q = (1/11, 0, 0)", "equivalent_wavevectors": 4, "frequency_cm-1": 19, "speed_km_per_s": 3.5, "lifetime_ps": 790, "percent_of_heat": 5.4}, {"branch": 3, "at": "q = (1/11, 0, 1/5)", "equivalent_wavevectors": 8, "frequency_cm-1": 44, "speed_km_per_s": 5.4, "lifetime_ps": 100, "percent_of_heat": 3.1}, {"branch": 3, "at": "q = (0, 0, 1/5)", "equivalent_wavevectors": 2, "frequency_cm-1": 30, "speed_km_per_s": 5.2, "lifetime_ps": 330, "percent_of_heat": 2.8}, {"branch": 1, "at": "q = (1/11, 0, 1/5)", "equivalent_wavevectors": 8, "frequency_cm-1": 20, "speed_km_per_s": 2.6, "lifetime_ps": 400, "percent_of_heat": 2.8}, {"branch": 3, "at": "q = (1/11, 1/11, 0)", "equivalent_wavevectors": 4, "frequency_cm-1": 42, "speed_km_per_s": 5.4, "lifetime_ps": 150, "percent_of_heat": 2.2}, {"branch": 2, "at": "q = (1/11, 0, 1/5)", "equivalent_wavevectors": 8, "frequency_cm-1": 28, "speed_km_per_s": 3.5, "lifetime_ps": 150, "percent_of_heat": 1.9}, {"branch": 2, "at": "q = (1/11, 1/11, 1/5)", "equivalent_wavevectors": 8, "frequency_cm-1": 27, "speed_km_per_s": 2.7, "lifetime_ps": 290, "percent_of_heat": 1.9}], "heat_capacity_weighted_anharmonic_linewidth_percent_of_frequency": 0.75, "cubic_forces_at_classical_thermal_displacements_percent_of_harmonic": 18, "four_phonon_percent_of_heat_carrying_phonons_scattering": 9, "tunnelling_percent_of_conductivity": 1}, "structure": {"cell": {"a": 5.723, "c": 11.576}, "sites": [["Al", "8d", 0.2317, 0.25, 0.125], ["Ge", "4a", 0, 0, 0], ["Se", "4b", 0, 0, 0.5]], "relaxed_in": "r²SCAN", "starting_structure": "a calculated one from the Alexandria database"}, "ground_state": {"method": "r²SCAN", "program": "dft", "energy_above_hull_meV_per_atom": 13, "magnetic_order": "none"}, "notes_on_the_results": {"notes": ["The conductivity would be 10% higher without four-phonon scattering, and unchanged in the relaxation-time approximation.", "Our own correction for the longest sound waves, which phono3py's mesh samples poorly, gives 13% of the conductivity.", "A separate calculation of its harmonic spectrum, by frozen waves, found no imaginary mode at its own wavevectors."]}, "run_times": {"this_property": ["Drawing of randomly displaced supercells: 1 s on 4 vCPUs (Intel Xeon).", "r²SCAN single point, 80 runs: from 5 s (32 atoms, 12 k-points) to 31 s (40 atoms, 12 k-points) on 16 vCPUs, summing to 13 min.", "r²SCAN single point, 64 runs: from 9 s (24 atoms, 12 k-points) to 26 s (32 atoms, 9 k-points) on 4 vCPUs (AMD EPYC), summing to 17 min.", "r²SCAN DFPT permittivity and Born charges with their ground state (8 atoms, 75 k-points, 75-point k-mesh for the density and further k-points of its own for the field's response): 28 s on 4 vCPUs (AMD EPYC).", "phono3py and FourPhonon, phonon Boltzmann transport with three-phonon scattering and randomly sampled four-phonon processes, after a fit of force constants to given forces (8 atoms, 1,210 three-phonon q-points): 2.7 min on 16 vCPUs (Intel Xeon).", "Together these used 5.4 vCPU-hours."]}}